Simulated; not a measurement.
{"material": "AlN with Mg on 8.33% of the cation sites and Ti on 8.33% of the cation sites, as a (0001) film at 0% biaxial strain", "series": ["AlN with 4 X on cation sites and 4 Ti on cation sites, in a cell of 48 formula units, as a film at 0% strain: the element X changes", "AlN with 4 Mg on cation sites and 4 X on cation sites, in a cell of 48 formula units, as a film at 0% strain: the element X changes", "AlN with n Mg on cation sites and n Ti on cation sites, in a cell of 48 formula units, as a film at 0% strain: the number n changes", "AlN with 4 Mg on cation sites and 4 Ti on cation sites, in a cell of 48 formula units, as a film: the strain changes"], "method": "Plane-wave PAW DFT in our DFT code, with static nuclei, in a neutral periodic cell of 48 formula units, Al40Mg4Ti4N48. Structures were searched with the learned potential PET-MAD, which also proposed the steps, and relaxed on r²SCAN+rVV10's forces at the k-point (¼, ¼, ¼). Values in r²SCAN, PBEsol and LDA are each relaxed again in that functional, on its own lattice, and HSE06's are single points on the r²SCAN+rVV10 structures. Energies, gaps and charges are taken on four k-points that include Γ, after a search for lower electronic states, which also tries spin in the main method, and in the others if the gap is narrow. A gap is between the last filled and the first empty level there, a defect's included. The smooth cutoff is centred at 570 eV, or 510 eV in HSE06. The film is a bulk cell with no surfaces, whose plane is held at this strain from the same composition's stress-free wurtzite phase (positive is tensile). Its height is free. The cations are in one fixed quasi-random arrangement. Coordinations are Hoppe's effective ones, with their weighted bond lengths. The dopants' and vacancies' sites aren't searched again in the reversed state, so it can differ in energy. Uniform reversal is a climbing elastic band on which the columns of atoms along c are held in step. The atoms are otherwise free. A barrier is its top over the starting state. That top wasn't tested for a second unstable direction, so a lower way may lie beside it. The polarisation is half the charge that a reversal moves along c, by Berry phases. Those phases, and the images' and the reversed state's energies, are at (¼, ¼, ¼). The steepest slope is the field along c at which the band's own path would run downhill throughout. Nothing is relaxed in a field, so it only estimates the intrinsic coercive field. Real films switch by nuclei and moving walls, at lower fields. The free path holds no atoms, and its barrier depends on the cell's size. It was searched with PET-MAD, on which its way between the saddles rests. The other methods have only the saddle that is highest in the main one.", "known_errors": ["The checks against measurements give mean differences, for r²SCAN+rVV10 unless another method is named. Our marks were set beforehand. A value's is in brackets, and changes between compositions or stresses have to be within 50% of their size, with 80% going the right way.", "The polarisation, against the remanent one of AlScN, AlBN, AlYN, AlGdN, GaScN and ZnMgO films: 7% off on 15 values (mark 10%); the changes are 37% off; 6 of 6 go the right way. This met our marks.", "The steepest slope of a uniform reversal's energy against its polarisation, in stress-free cells, against alloy films' coercive fields: 4.0 times as large on 9 values (mark 50%). This missed our marks. In clamped AlScN it's 6 times. Films switch by nuclei and moving walls.", "That slope's relative changes, against those of coercive fields: the changes are 39% off; 12 of 14 go the right way. This met our marks.", "Barriers have no measured values. Other dopants weren't checked, nor the effects of vacancies.", "VASP's r²SCAN+rVV10 differs by 1% on 6 barriers (of 228 meV per formula unit on average).", "In undoped crystals, on 24 barriers (of 409 meV per formula unit on average), the differences from the RPA are 3% for r²SCAN+rVV10, 4% for r²SCAN, 8% for PBEsol, 4% for LDA and 2% for HSE06.", "The free path is searched twice, the second time harder, and the lower sound one is kept. ", "Our DFT code warns that the Berry phases' mesh is coarse, but 2×2×4 k-points changed 7 polarisations by 0.2% at most.", "Another quasi-random arrangement of the dopants changed 12 uniform barriers by 4% on average, and 19 meV per formula unit at most."], "starting_state": {"r²SCAN+rVV10": {"a_A": 3.147, "c_A": 4.979, "c_over_a": 1.582, "mean_u": 0.3849, "least_and_most_buckling_of_a_column_A": [0.44, 0.63], "volume_per_cation_site_A3": 21.35, "by_element": {"Al": {"coordination": 4.0, "bond_A": 1.891, "bader_charge_e": 2.5}, "Mg": {"coordination": 4.0, "bond_A": 2.043, "bader_charge_e": 1.69}, "Ti": {"coordination": 3.9, "bond_A": 1.923, "bader_charge_e": 2.05}, "N": {"coordination": 3.9, "bond_A": 1.902, "bader_charge_e": -2.39}}, "mean_stress_in_the_plane_GPa": 0.0}, "gap_eV": {"r²SCAN+rVV10": 2.28, "HSE06": 3.21}}, "uniform_reversal": {"by the layered hexagonal structure": {"motion": "Each buckled layer flattens, and buckles the other way.", "barrier_meV_per_formula_unit": {"r²SCAN+rVV10": 318.9, "r²SCAN": 325.7, "PBEsol": 283.1, "LDA": 284.1, "HSE06": 316.3}, "polarisation_uC_per_cm2": {"r²SCAN+rVV10": 129.0, "r²SCAN": 128.9, "PBEsol": 127.7, "LDA": 129.6}, "steepest_slope_as_a_field_there_and_back_MV_per_cm": {"r²SCAN+rVV10": [30.4, 29.1], "r²SCAN": [30.8, 29.7], "PBEsol": [27.2, 26.1], "LDA": [27.9, 26.9]}, "reversed_state's_energy_meV_per_formula_unit": {"r²SCAN+rVV10": 5.8, "r²SCAN": 5.8, "PBEsol": 5.4, "LDA": 5.5}, "r²SCAN+rVV10": {"anions'_mean_travel_against_the_cations_A": 1.145, "effective_charge_of_an_anion_over_that_travel_e": -3.0, "images": {"charge_switched_uC_per_cm2": [0.0, 8.3, 20.1, 37.0, 61.5, 93.4, 128.3, 166.6, 199.4, 223.0, 238.7, 249.9, 258.0], "energy_meV_per_formula_unit": [0.0, 17.3, 62.8, 130.0, 214.1, 289.4, 318.8, 284.0, 203.3, 122.7, 62.2, 21.5, 5.8], "largest_force_left_eV_per_A": 0.05}}, "top": {"r²SCAN+rVV10": {"a_A": 3.147, "c_A": 4.403, "c_over_a": 1.399, "mean_u": 0.4995, "least_and_most_buckling_of_a_column_A": [0.0, 0.01], "volume_per_cation_site_A3": 18.88, "by_element": {"Al": {"coordination": 3.6, "bond_A": 1.836, "bader_charge_e": 2.53}, "Mg": {"coordination": 4.0, "bond_A": 1.966, "bader_charge_e": 1.7}, "Ti": {"coordination": 4.0, "bond_A": 1.898, "bader_charge_e": 2.05}, "N": {"coordination": 3.7, "bond_A": 1.849, "bader_charge_e": -2.42}}, "mean_stress_in_the_plane_GPa": -31.1}, "gap_eV": {"r²SCAN+rVV10": 1.32, "HSE06": 2.22}}}}, "lowest_free_path_found": {"search": "PET-MAD relaxed 10 paths, towards 1 reversed state. The one that was kept, by its r²SCAN+rVV10 top, began as the route by the layered hexagonal structure, taken by single columns. It has 23 high summits in PET-MAD, of which r²SCAN+rVV10 refined 1.", "barrier_meV_per_formula_unit": {"r²SCAN+rVV10": 79.9, "r²SCAN": 76.4, "PBEsol": 77.2, "LDA": 80.4, "HSE06": 76.2}, "r²SCAN+rVV10": {"barrier_eV_per_cell": 3.84, "barrier_over_the_lowest_uniform_one": 0.25, "columns_at_the_top": {"under a fifth of the way": 7, "on their way": 1, "over four fifths of the way": 16}}, "top": {"r²SCAN+rVV10": {"a_A": 3.147, "c_A": 5.053, "c_over_a": 1.606, "mean_u": 0.5433, "least_and_most_buckling_of_a_column_A": [-0.66, 0.63], "volume_per_cation_site_A3": 21.67, "by_element": {"Al": {"coordination": 3.9, "bond_A": 1.884, "bader_charge_e": 2.5}, "Mg": {"coordination": 3.9, "bond_A": 2.035, "bader_charge_e": 1.69}, "Ti": {"coordination": 4.0, "bond_A": 1.917, "bader_charge_e": 2.05}, "N": {"coordination": 3.9, "bond_A": 1.895, "bader_charge_e": -2.4}}, "mean_stress_in_the_plane_GPa": -1.3}, "gap_eV": {"r²SCAN+rVV10": 2.28, "HSE06": 3.22}}}, "changes": {"from": "AlN with Mg on 8.33% of the cation sites and Ti on 8.33% of the cation sites, stress-free", "the barrier to uniform reversal by the layered hexagonal structure, in meV per formula unit": {"r²SCAN+rVV10": 175.2, "r²SCAN": 173.2, "PBEsol": 166.7, "LDA": 171.8, "HSE06": 173.2, "methods_agree_on_the_sign": "yes"}, "the barrier on the lowest free path found, in meV per formula unit": {"r²SCAN+rVV10": 0.6, "r²SCAN": 0.4, "PBEsol": 0.7, "LDA": 0.8, "HSE06": 0.4, "methods_agree_on_the_sign": "too close to tell"}, "the polarisation that reverses by the layered hexagonal structure, in μC/cm²": {"r²SCAN+rVV10": 0.0, "r²SCAN": 0.0, "PBEsol": -0.1, "LDA": 0.0, "methods_agree_on_the_sign": "too close to tell"}}, "r²SCAN+rVV10_structure_at_the_top_by_the_layered_hexagonal_structure": {"cell_A": [[9.441, 0.0, 0.0], [0.0, 10.902, 0.0], [0.0, 0.0, 8.806]], "fractional_positions": {"Al": "0.0030 0.9997 0.9734; 0.1676 0.2466 0.9727; 0.0008 0.1648 0.2208; 0.1666 0.4133 0.2151; 0.9962 0.9996 0.4693; 0.1634 0.2481 0.4698; 0.9996 0.1654 0.7219; 0.1623 0.4112 0.7268; 0.0016 0.5006 0.9665; 0.1663 0.7540 0.9550; 0.0022 0.6682 0.2210; 0.1670 0.9198 0.2301; 0.9977 0.5008 0.4764; 0.1636 0.7514 0.4874; 0.9993 0.6660 0.7221; 0.1649 0.9214 0.7127; 0.3315 0.0004 0.9725; 0.4971 0.2492 0.9624; 0.3339 0.1671 0.2306; 0.4967 0.4116 0.2155; 0.5033 0.2476 0.4800; 0.3317 0.1644 0.7122; 0.3323 0.4993 0.9559; 0.4995 0.7513 0.9518; 0.4996 0.9227 0.2212; 0.5039 0.7527 0.4912; 0.5015 0.9224 0.7217; 0.8344 0.2506 0.9630; 0.6639 0.1655 0.2115; 0.6697 0.0001 0.4701; 0.8316 0.2477 0.4798; 0.6674 0.1635 0.7309; 0.8360 0.4158 0.7221; 0.6655 0.4995 0.9545; 0.8365 0.7491 0.9650; 0.8338 0.9196 0.2118; 0.6682 0.5001 0.4890; 0.8352 0.7529 0.4783; 0.6717 0.6693 0.7219; 0.8345 0.9183 0.7310", "Mg": "0.3347 0.0000 0.4703; 0.5020 0.4126 0.7269; 0.3327 0.6699 0.7238; 0.6659 0.9995 0.9724", "Ti": "0.3309 0.6674 0.2178; 0.3325 0.4972 0.4867; 0.8335 0.4144 0.2211; 0.6670 0.6685 0.2215", "N": "0.0000 0.0010 0.2207; 0.1649 0.2493 0.2207; 0.9973 0.1666 0.4697; 0.1590 0.4147 0.4680; 0.9986 0.0022 0.7216; 0.1638 0.2480 0.7213; 0.9990 0.1673 0.9725; 0.1662 0.4154 0.9728; 0.0039 0.5016 0.2209; 0.1644 0.7526 0.2213; 0.9991 0.6650 0.4688; 0.1567 0.9132 0.4689; 0.0000 0.4994 0.7217; 0.1567 0.7557 0.7208; 0.0024 0.6651 0.9736; 0.1660 0.9168 0.9737; 0.3319 0.0022 0.2168; 0.4997 0.2487 0.2219; 0.3322 0.1776 0.4712; 0.5055 0.4164 0.4644; 0.3318 0.9993 0.7263; 0.5007 0.2393 0.7204; 0.3323 0.1674 0.9713; 0.4986 0.4186 0.9769; 0.3311 0.4961 0.2252; 0.5003 0.7543 0.2218; 0.3345 0.6701 0.4657; 0.5097 0.9126 0.4683; 0.3232 0.4950 0.7143; 0.5108 0.7542 0.7212; 0.3327 0.6653 0.9763; 0.4909 0.9115 0.9740; 0.6686 0.0008 0.2252; 0.8338 0.2473 0.2208; 0.6690 0.1669 0.4691; 0.8331 0.4158 0.4689; 0.6704 0.9999 0.7162; 0.8341 0.2513 0.7219; 0.6677 0.1771 0.9724; 0.8343 0.4186 0.9742; 0.6618 0.4975 0.2216; 0.8372 0.7514 0.2214; 0.6691 0.6654 0.4683; 0.8342 0.9154 0.4695; 0.6770 0.5049 0.7221; 0.8358 0.7504 0.7216; 0.6673 0.6660 0.9748; 0.8433 0.9112 0.9725"}}, "run_times": ["one route's r²SCAN+rVV10 relaxations and elastic bands in our DFT code, with starts and steps from PET-MAD (96 atoms): 629 s on 4 vCPUs (AMD EPYC).", "a search for paths with PET-MAD, and its r²SCAN+rVV10 saddles in our DFT code (96 atoms): 2,899 s on 8 vCPUs (AMD EPYC).", "a search for paths with PET-MAD, and its r²SCAN+rVV10 saddles in our DFT code (96 atoms): 3,656 s on 16 vCPUs (AMD EPYC).", "r²SCAN+rVV10 single points in our DFT code, with a search for lower electronic states and Bader charges (96 atoms): 237 s on 16 vCPUs (AMD EPYC).", "the phases, bands and saddle relaxed again in r²SCAN, in our DFT code, with steps from PET-MAD (96 atoms): 924 s on 8 vCPUs (Intel Xeon).", "r²SCAN single points in our DFT code, with a search for lower electronic states (96 atoms): 617 s on 8 vCPUs (Intel Xeon).", "the phases, bands and saddle relaxed again in PBEsol, in our DFT code, with steps from PET-MAD (96 atoms): 342 s on 8 vCPUs (Intel Xeon).", "PBEsol single points in our DFT code, with a search for lower electronic states (96 atoms): 49 s on 8 vCPUs (Intel Xeon).", "the phases, bands and saddle relaxed again in LDA, in our DFT code, with steps from PET-MAD (96 atoms): 887 s on 8 vCPUs (Intel Xeon).", "LDA single points in our DFT code, with a search for lower electronic states (96 atoms): 73 s on 8 vCPUs (Intel Xeon).", "HSE06 single points in our DFT code, with a search for lower electronic states (96 atoms): 1,128 s on 16 vCPUs (AMD EPYC).", "r²SCAN+rVV10 single points in our DFT code, with a search for lower electronic states and Berry phases (96 atoms): 258 s on 8 vCPUs (AMD EPYC).", "r²SCAN single points in our DFT code, with a search for lower electronic states and Berry phases (96 atoms): 600 s on 8 vCPUs (Intel Xeon).", "PBEsol single points in our DFT code, with a search for lower electronic states and Berry phases (96 atoms): 148 s on 8 vCPUs (Intel Xeon).", "LDA single points in our DFT code, with a search for lower electronic states and Berry phases (96 atoms): 132 s on 8 vCPUs (Intel Xeon)."]}